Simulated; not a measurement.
{"formula": "Li2CN2", "space_group": "I4/mmm", "property": "point defect", "of": {"defect": "interstitial Cu"}, "method": {"name": "r²SCAN supercell at one k-point, searched from several starting structures in PBEsol, corrected for its size, and set against HSE06's band edges", "program": "VASP 6.6.1, with our DFT code for the band edges and the permittivity, and pydefect 0.10.1 for the correction", "known_error": "Twenty-nine levels of Ti to Cu, nearly all in tetrahedral semiconductors, were 0.2 eV from measured ones on average, but both in gaps of over 3.5 eV were 0.8 too high; formation energies were 0.5 eV off for Schottky and Frenkel pairs, nearly all in halides, and a like calculation of neutral oxygen vacancies was 0.8 eV off."}, "notes": ["Charges from +3 to −1 were calculated, in a supercell of 80 atoms whose images lie 10.3 Å apart. There, at one mean-value k-point, away from Γ, VASP relaxed nine defect structures with PBEsol, and then, with r²SCAN, the best at each charge that the defect held. A relaxation stops, often at its first step in the second functional, once it is predicted to gain under 4 meV more in the first or 8 meV in the second, and that gain is counted. One that runs out of steps may have up to 50 meV left. The size correction (after Kumagai and Oba) uses a static permittivity of 4.0 to 7.0 by axis.", "The remaining notes are on the crystal's structure and ground state.", "The gap in r²SCAN is typically 20 to 30% too narrow, by our tests."], "caution": "Some of these results are doubtful; see the notes after them.", "values": {"host_band_gap_eV": 4.89, "stable_charges": [2, 1, 0, -1], "transition_levels": [{"charges": "+2/+1", "above_valence_band_eV": 0.09, "below_conduction_band_eV": 4.8}, {"charges": "+1/0", "above_valence_band_eV": 2.72, "below_conduction_band_eV": 2.17}, {"charges": "0/-1", "above_valence_band_eV": 3.47, "below_conduction_band_eV": 1.43}], "formation_energy_with_fermi_level_at_valence_band_top_eV": {"+2": 1.02, "+1": 1.11, "0": 3.83, "-1": 7.3}, "formation_energy_with_fermi_level_in_mid_gap_eV": 3.56, "growth_for_these_energies": {"favours_the_defect": "most", "chemical_potentials_from_elements_at_0_K_eV": {"Cu": 0.0}, "in_equilibrium_with": ["elemental Cu"]}, "unpaired_electrons": {"+2": 1, "+1": 0, "0": 1, "-1": 0}, "capture_of_a_carrier": {"charge_before": 0, "captures": "hole", "zero_phonon_line_eV": 2.72, "relaxation_energy_eV": 1.39, "mean_phonon_energy_meV": 43, "huang_rhys_factor": null, "classical_barrier_to_nonradiative_capture_eV": 0.32, "emission_peak_if_radiative_eV": 1.33, "emission_width_at_300_K_eV": 0.7}}, "structure": {"cell": {"a": 3.656, "c": 8.705}, "sites": [["Li", "4d", 0, 0.5, 0.25], ["C", "2a", 0, 0, 0], ["N", "4e", 0, 0, 0.141]], "relaxed_in": "r²SCAN", "starting_structure": "a measured one from the Crystallography Open Database"}, "ground_state": {"method": "r²SCAN", "program": "our DFT code", "energy_above_hull_meV_per_atom": 0, "magnetic_order": "none"}, "notes_on_the_results": {"notes": ["Aligned by the mean electrostatic potential, HSE06's valence-band top lies 0.53 eV below r²SCAN's, and its conduction-band bottom 0.29 eV above r²SCAN's, whose gap is 4.07 eV with the supercell's settings. Unless it is said below, a deep level stays put while those edges move, so its depth changes by that edge's shift.", "At a charge of +1, it has 5 N at 2.25 to 2.40 Å, 4 Li at 2.38 to 2.41 Å and 4 C at 2.63 to 2.69 Å. At a charge of 0, with one unpaired electron and 63% of the atoms' spin on one Cu, it has 4 C at 2.46 to 2.77 Å, 6 N at 2.72 to 2.97 Å and 8 Li at 2.76 to 2.93 Å. At a charge of +2, with one unpaired electron and 50% of the atoms' spin on one Cu, it has 5 N at 2.12 to 2.32 Å and 4 Li at 2.42 Å. At a charge of −1, it has 4 C at 2.72 Å, 8 Li at 2.73 Å and 10 N at 2.99 to 3.15 Å.", "At a charge of 0 the defect can capture a hole from the valence-band top, which frees 2.72 eV. The atoms then move, by 7.7 amu^½ Å in mass-weighted distance, and give 1.39 eV to phonons, so the emission peaks at 1.33 eV. Of that relaxation, 0.37 eV is the correction for the cell's size, mostly for the ions' polarisation beyond it. The motion and its forces are only those within the cell. By the forces that set off that motion, the phonons' mean energy is 43 meV, and so the Huang–Rhys factor is 32. That makes the band 0.58 eV wide at half its height in the cold, and 0.70 eV at 300 K. The two states' parabolas cross 0.32 eV up, which is the classical barrier to capture without light. Any error in HSE06's gap passes into these energies. Stiff modes rule the phonons' mean energy, and far softer ones the atoms' motion, so that Huang–Rhys factor can't be trusted. This isn't the light of a transition within Cu's own d or f shells, which wasn't calculated. The hole is taken from its band's edge, though by this method it first traps itself in this crystal, by 0.26 eV, which would lower the zero-phonon line by as much. In our tests in GaN, this method's emission peaks were 0.15 to 0.9 eV too low.", "Where Cu has a partly filled d or f shell, its levels are less sure, since r²SCAN misplaces such a shell. That near the valence-band top, and at so high a charge, (+2/+1) may not lie in the gap at all, given the error of the correction for the cell's size.", "With the Fermi level at the valence-band top, the formation energy is 2.40 eV at a charge of +3. By these runs that charge is never stable, and in a larger cell the defect may not keep it.", "The size correction reaches 1.9 eV, so the energy at a charge of +2 is less sure. The level (+2/+1) lies inside r²SCAN's own valence band, and would leave the gap if it moved with that edge to HSE06's. By this method, the last hole at a charge of +2 is bound hardly more deeply, if at all, than one that traps itself in the perfect crystal, which gains 0.26 eV with its self-interaction avoided. So it may belong or pass to the host, and that charge may not be stable. Each charge's spin was chosen at a k-point that splits degenerate levels, and in PBEsol unless another came close there, so a higher one may be the true one. Only its likeliest places were calculated, so a lower one may have been missed. Only the nearest neighbours are listed, so longer bonds may be left out. HSE06 often makes so wide a gap too narrow, by a few tenths of an eV or, in the widest, by over 2 eV, so levels may lie further from one edge or both than is given, and one just inside the true gap may be missed. The edges' error also passes into the formation energies of charged states, and of those with a shallow or localised carrier.", "The remaining notes are on the crystal's structure and ground state.", "Learned potentials relaxed some other structures of this formula and put them higher, and DFT didn't calculate them, so one may still be lower."]}, "run_times": {"this_property": ["Our DFT code, r²SCAN single point (5 atoms, 147 k-points): 4 s on 4 vCPUs (AMD EPYC).", "Our DFT code, HSE06 single point with band energies (5 atoms, 75 k-points, bands at 1 k-point): 4 s on 16 vCPUs (AMD EPYC).", "Our DFT code, r²SCAN single point with band energies (5 atoms, 432 k-points, bands at 4 k-points): 5 s on 4 vCPUs (AMD EPYC).", "Our DFT code, r²SCAN DFPT Γ-point phonons, permittivity and Born charges with their ground state (5 atoms, 147 k-points, further k-points of its own for the field's response): 12 s on 4 vCPUs (AMD EPYC).", "pydefect, finite-size charge corrections, 13 runs: 3 s each on 4 vCPUs (AMD EPYC), summing to 39 s.", "Its runs, timed or not, include those on the perfect crystal, and any on an element, but not those behind its hull of competing phases."]}}